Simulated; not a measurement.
{"formula": "KLiNpCl6", "space_group": "P-31c", "property": "magnetic ground state among collinear orders", "method": {"name": "r²SCAN+rVV10", "program": "dft", "known_error": "On compounds of Ce, Yb and the actinides in our tests, it told rightly whether a magnet has a net moment or is an antiferromagnet in 29 of 41, and gave moments to 30 of 43 that have no magnetic order."}, "notes": ["The moments are spins alone, and a site's is that within a sphere whose radius is about 0.4 of its atom's shortest bond.", "The values with spin–orbit coupling rest on a further run, with no atom moved and the spins started along c. All the others leave it out. A small change in an actinide's spin doesn't show that the coupling matters little.", "A partly filled 5f shell has several states in r²SCAN, and a calculation can end in one that is up to 0.1 eV per atom above the lowest, with another gap and another ranking of the magnetic orders.", "The moments on neptunium are the spins alone, without the orbital moment, which opposes the spin and is usually as large or larger. The real moments on neptunium, and their order, may be quite different, or they may vanish.", "r²SCAN puts the filled 5f levels of neptunium too high and the empty ones too low, so the real gap may be much wider than r²SCAN's, as it was by 1.5 to 2 eV in our tests of three dioxides.", "With spin–orbit coupling a gap in r²SCAN+rVV10 is usually too narrow, so it needn't be nearer the real one than the gap without."], "caution": "Some of these results are doubtful; see the notes after them.", "values": {"magnetic_order": "ferromagnetic", "kind_of_order_is_decided_in_this_method": false, "net_moment_μB_per_formula_unit": 3.0, "magnetisation_T": 0.14, "site_moments_μB": {"Np": 2.86}, "with_spin_orbit": {"sizes_of_spin_moments_μB": {"Np": 2.72}, "net_spin_moment_μB_per_formula_unit": 2.87}, "without_it_on_the_same_k_points": {"sizes_of_spin_moments_μB": {"Np": 2.86}, "net_spin_moment_μB_per_formula_unit": 3.0}, "list_of_orders": [{"order": "parallel spins", "energy_meV_per_magnetic_atom": 0}, {"order": "spins opposed in none of the Np–Np pairs at 6.68 Å and all at 7.72 Å", "energy_meV_per_magnetic_atom": 0.0}, {"order": "spins opposed in none of the Np–Np pairs at 6.68 Å and half at 7.72 Å", "energy_meV_per_magnetic_atom": 0.0}, {"order": "spins opposed in 2/3 of the Np–Np pairs at 6.68 Å and 1/3 at 7.72 Å", "energy_meV_per_magnetic_atom": 0.2}]}, "structure": {"cell": {"a": 6.684, "c": 13.372}, "sites": [["K", "2b", 0, 0, 0], ["Li", "2c", "1/3", "2/3", 0.25], ["Np", "2d", "2/3", "1/3", 0.25], ["Cl", "12i", -0.0047, 0.364, 0.6393]], "relaxed_in": "r²SCAN+rVV10", "starting_structure": "a calculated one from the Alexandria database"}, "ground_state": {"method": "r²SCAN+rVV10", "program": "dft", "energy_above_hull_meV_per_atom": 4}, "notes_on_the_results": {"notes": ["By their coarse meshes of k-points, the list's energies can be several meV off.", "The lowest orders that were compared lie within 1 meV per magnetic atom of each other, so in this method the crystal would order only below about 10 K, if at all, unless other pairs of spins couple more strongly.", "The magnetic order is undecided, since the lowest states are too close to rank with confidence. One of them has opposed spins and no net moment, and the values are for another.", "This is the lowest state found from seven collinear starts. The list's distances and energies, per Np, are from rougher runs with fewer k-points, on the structure relaxed from parallel spins. With the full k-points, and relaxed only where that promised a gain, the best other state lies within 0.1 meV per Np of it. The list leaves out further states, from +0.2 up."]}}